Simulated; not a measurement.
{"formula": "La2CoGa7", "space_group": "P-4m2", "property": "electric field gradients and quadrupole couplings", "method": {"name": "r²SCAN", "program": "dft", "known_error": "In our tests on 74 crystals, none a known magnet or with a U, 83 quadrupole couplings lay typically 10% from the measured ones, but small ones can be far off, and in four salts with nearly degenerate d orbitals Fe's Mössbauer splittings were mostly 1.6 to 3 times too large."}, "notes": ["The gradients are for atoms at rest. Vzz is the tensor's principal value of largest size. A coupling is the size of eQVzz/h, for the isotope's tabulated quadrupole moment Q (Stone, IAEA, INDC(NDS)-0833, 2021). A site's number counts its element's sites in the structure's order.", "The remaining notes are on the crystal's structure and ground state.", "r²SCAN puts the magnetic metals Cr, Fe and Co too low in energy beside many of their compounds, so one that has been made can seem unstable, most of all where that element is among its competing phases.", "A non-collinear magnetic order, of which none was calculated, may be lower.", "r²SCAN can give a metal moments that are too large, or that the real one lacks, and can choose the wrong order."], "caution": "Some of these results are doubtful; see the notes after them.", "structure": {"cell": {"a": 4.315, "c": 10.518}, "sites": [["La", "2g", 0, 0.5, 0.2456], ["Co", "1a", 0, 0, 0], ["Ga", "1b", 0.5, 0.5, 0], ["Ga", "1c", 0.5, 0.5, 0.5], ["Ga", "1d", 0, 0, 0.5], ["Ga", "2g", 0, 0.5, 0.6357], ["Ga", "2g", 0, 0.5, 0.8739]], "relaxed_in": "r²SCAN", "starting_structure": "a calculated one from the Materials Project"}, "values": {"sites": {"La": {"Vzz_1e21_V_per_m2": -4.63, "asymmetry": 0.51, "isotope": "139La", "quadrupole_coupling_size_MHz": 23.1, "highest_NQR_line_MHz": 4.81}, "Co": {"Vzz_1e21_V_per_m2": -5.73, "asymmetry": 0.04, "isotope": "59Co", "quadrupole_coupling_size_MHz": 58.2, "highest_NQR_line_MHz": 12.5}, "Ga1": {"Vzz_1e21_V_per_m2": -3.53, "asymmetry": 0.02, "Vzz_axis": "along c", "isotope": "69Ga", "quadrupole_coupling_size_MHz": 14.6, "highest_NQR_line_MHz": 7.3}, "Ga2": {"Vzz_1e21_V_per_m2": -5.65, "asymmetry": 0.05, "Vzz_axis": "along c", "isotope": "69Ga", "quadrupole_coupling_size_MHz": 23.4, "highest_NQR_line_MHz": 11.7}, "Ga3": {"Vzz_1e21_V_per_m2": -6.2, "asymmetry": 0.0, "Vzz_axis": "along c", "isotope": "69Ga", "quadrupole_coupling_size_MHz": 25.6, "highest_NQR_line_MHz": 12.8}, "Ga4": {"Vzz_1e21_V_per_m2": 0.44, "asymmetry": 0.1, "Vzz_axis": "at right angles to c", "isotope": "69Ga", "quadrupole_coupling_size_MHz": 1.8, "highest_NQR_line_MHz": 0.901}, "Ga5": {"Vzz_1e21_V_per_m2": -4.75, "asymmetry": 0.12, "Vzz_axis": "at right angles to c", "isotope": "69Ga", "quadrupole_coupling_size_MHz": 19.7, "highest_NQR_line_MHz": 9.85}}}, "ground_state": {"method": "r²SCAN", "program": "dft", "energy_above_hull_meV_per_atom": 46, "magnetic_order": "antiferromagnetic"}, "notes_on_the_results": {"notes": ["At Ga4, a coarser mesh of k-points changes the gradient by 16%.", "By Löwdin's projections, Ga2's p orbital along the axis of Vzz holds 0.78 electrons, and the two across it 0.64 each on average; Ga3's p orbital along the axis of Vzz holds 0.78 electrons, and the two across it 0.63 each on average; Ga5's p orbital along the axis of Vzz holds 0.93 electrons, and the two across it 0.75 each on average. These counts move charge from anions to cations, so they compare only between sites with like neighbours, and to about 0.03 electron. In our tests an imbalance of under 0.2 electron followed the gradient poorly.", "At La and Co, a coarser mesh of k-points may change the gradient by up to a quarter, or by 0.04 × 10²¹ V/m² where it is small.", "The gradients are those of the magnetic state, whose order, uneven filling of the orbitals or slight distortion can give a site a gradient or an asymmetry that the structure's symmetry forbids. Where it makes a site's atoms differ, the largest is given. Vzz runs from +0.27 to +0.44 at Ga4 and from −4.75 to −4.28 at Ga5. An NQR line leaves out the hyperfine field of that order, which would split it.", "The remaining notes are on the crystal's structure and ground state.", "In its magnetic order, a distortion shifts atoms by up to 0.03 Å, which is averaged out in the structure that is given."]}, "run_times": {"this_property": ["r²SCAN single point with electric field gradients, 2 runs (40 atoms, spin-polarised): 5.4 min (81 k-points) and 9.9 min (160 k-points) on 16 vCPUs (AMD EPYC).", "r²SCAN single point (40 atoms, 216 k-points, spin-polarised): 25 min on 16 vCPUs (AMD EPYC).", "Together these used 11 vCPU-hours."]}}